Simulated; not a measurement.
{"material": "AuSn₂ with Pt on 3 of 8 Au sites and Al on 5 of 16 Sn sites", "family": "alloyed compounds of solder joints and wire bonds", "design": {"compound": "AuSn2", "pad_additive": "Pt", "pad_percent": 40, "solder_additive": "Al", "solder_percent": 30}, "formula": "Au5Pt3Sn11Al5", "started_from": "a measured structure of the plain compound (Zeitschrift für Naturforschung B 61, 108, 2006; Crystallography Open Database 7209398)", "space_group_of_that_start": "Pbca", "method": "r²SCAN, at 0 K, with the cell and atoms relaxed and without spin–orbit coupling", "check_against_measurements": {"summary": "For plain compounds the change of volume passed its check against diffraction, where differences between two missed by 1.6 percentage points (root mean square, 106 crystals), or 2.1 for those of Fe and Co (19). So did an additive's effect on it in alloys without Fe or Co, missing by 0.8 in 10 series. The heat was compared with calorimetry on 52 crystals, and on 11 additions, whose effects it missed by 3.7 kJ for each mole of atoms, against a bar of 2.5, and the energy above rivals is unchecked.", "properties": {"change of volume": {"bar": "missed, with an error in an additive's effect of 1.01 percentage points in alloys with Fe or Co, the only ones that missed, against a bar of 1 and 1.7 for predicting no change", "least_change_taken_as_resolved": "2.2 percentage points"}, "heat of reaction": {"bar": "missed, with an error in a change of 11 kJ for each mole of atoms, against a bar of 8 and 27 for predicting no change", "least_change_taken_as_resolved": "11.1 kJ/mol of atoms"}}}, "warnings": "The compound is in the lowest of the ordered structures that were tried, which isn't always the one that is known, and it may form only when hot or under pressure. Most measured compounds of Cu, Ni, Fe and Co give out more heat than is calculated, so a positive heat needn't mean that one doesn't form. The rivals are the elements and a list of binary compounds, calculated in the same way, with no solid solutions or ternary compounds. Phonons aren't tested.", "volume_change_on_forming_from_the_solid_elements_percent": 1.68, "heat_of_formation_kJ_per_mole_of_atoms": -28.61, "energy_above_its_rivals_kJ_per_mole_of_atoms": 15.32, "rivals_lowest_mixture_by_shares_of_the_atoms": {"Sn": 0.063, "AuAl2": 0.031, "AuSn2": 0.594, "Pt2Al3": 0.313}, "largest_move_of_an_atom_on_relaxing_angstrom": 0.84, "largest_strain_of_the_cells_shape_percent": 4.7, "passes_the_test_of_stability": false, "test_of_stability": "On relaxing, no atom moves by over 0.6 Å and the cell's shape strains by at most 12%. The crystal also lies at most 5 kJ for each mole of atoms above its rivals, or, if the compound without additives already lies above its own rivals, at most 5 kJ more than that.", "volume_cubic_angstrom_per_atom": 21.875, "density_g_per_cm3": 9.523, "structure_before_relaxing": {"cell_angstrom": [[6.722, 0.0, 0.0], [0.0, 6.8321, 0.0], [0.0, 0.0, 11.4726]], "symbols": ["Au", "Au", "Au", "Au", "Au", "Pt", "Pt", "Pt", "Sn", "Sn", "Al", "Al", "Sn", "Sn", "Sn", "Sn", "Al", "Al", "Al", "Sn", "Sn", "Sn", "Sn", "Sn"], "fractional_positions": [[0.0118, 0.1081, 0.1165], [0.9882, 0.8919, 0.8835], [0.4882, 0.8919, 0.6165], [0.5118, 0.1081, 0.3835], [0.5118, 0.3919, 0.8835], [0.4882, 0.6081, 0.1165], [0.9882, 0.6081, 0.3835], [0.0118, 0.3919, 0.6165], [0.1291, 0.0278, 0.6723], [0.8709, 0.9722, 0.3277], [0.3709, 0.9722, 0.1723], [0.6291, 0.0278, 0.8277], [0.6291, 0.4722, 0.3277], [0.3709, 0.5278, 0.6723], [0.8709, 0.5278, 0.8277], [0.1291, 0.4722, 0.1723], [0.1474, 0.2488, 0.4106], [0.8526, 0.7512, 0.5894], [0.3526, 0.7512, 0.9106], [0.6474, 0.2488, 0.0894], [0.6474, 0.2512, 0.5894], [0.3526, 0.7488, 0.4106], [0.8526, 0.7488, 0.0894], [0.1474, 0.2512, 0.9106]]}, "structure_after_relaxing": {"cell_angstrom": [[6.7104, -0.0285, -0.2627], [0.0406, 6.8931, -0.1258], [-0.4748, -0.1917, 11.3721]], "symbols": ["Au", "Au", "Au", "Au", "Au", "Pt", "Pt", "Pt", "Sn", "Sn", "Al", "Al", "Sn", "Sn", "Sn", "Sn", "Al", "Al", "Al", "Sn", "Sn", "Sn", "Sn", "Sn"], "fractional_positions": [[0.06494, 0.16299, 0.17117], [0.94597, 0.81619, 0.82702], [0.52236, 0.83603, 0.67128], [0.48098, 0.17236, 0.33732], [0.51016, 0.37469, 0.89576], [0.48206, 0.64476, 0.09237], [1.00294, 0.66612, 0.41696], [-0.00627, 0.33353, 0.57865], [0.12129, -0.02519, 0.63472], [0.88207, 1.02915, 0.3703], [0.3913, 0.96777, 0.14735], [0.60362, 0.02471, 0.86293], [0.63847, 0.5571, 0.31956], [0.3497, 0.46959, 0.67473], [0.89766, 0.41278, 0.81347], [0.12663, 0.57507, 0.17991], [0.16515, 0.34266, 0.39068], [0.83136, 0.66171, 0.6035], [0.32134, 0.72543, 0.8935], [0.67186, 0.27618, 0.11498], [0.62033, 0.19427, 0.57723], [0.37335, 0.81545, 0.43061], [0.82963, 0.82053, 0.05781], [0.17349, 0.14541, 0.93813]]}, "additives_sites": "One ordered arrangement, the lowest that the learned potential PET-MAD found on relaxing candidates. It also gave the starting volume.", "run_times": ["search of arrangements with the learned potential PET-MAD (24 atoms): 154 s on 16 vCPUs (AMD EPYC).", "r²SCAN relaxation of the cell (24 atoms): 4,855 s on 16 vCPUs (Intel Xeon).", "r²SCAN relaxation of the cell (24 atoms): 1,918 s on 60 vCPUs (Intel Xeon).", "r²SCAN bands in the DFT code (24 atoms): 86 s on 60 vCPUs (Intel Xeon)."]}